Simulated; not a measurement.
{"formula": "La3Cu3Sb4", "space_group": "I-43d", "property": "Mössbauer parameters", "of": {"nucleus": "121Sb"}, "method": {"name": "r²SCAN", "program": "dft", "known_error": "In our tests its isomer shifts missed 16 measured ones by 0.5 mm/s on average, and its quadrupole couplings missed 83 measured ones of various elements, three of them Sb's, by 10% in the median."}, "notes": ["The parameters are for atoms at rest. Velocities are for the γ ray of 37.13 keV. The coupling is eQVzz, for the ground level's tabulated quadrupole moment Q of −543 mb (Stone, IAEA, INDC(NDS)-0833, 2021).", "The isomer shift is against InSb, from the density at the nucleus by a straight line that is fitted to the measured shifts of 16 sites. In our tests that line put InSb itself at +0.47 mm/s, and not at zero. How well it ranks similar crystals hasn't been tested.", "Spin–orbit coupling is left out, which can move the gradients at and beside Sb. In our tests it moved some heavy elements' by next to nothing, and Bi's in Bi₂Se₃ by over half."], "caution": "The crystal's structure or ground state is in some doubt; see the notes after the results.", "values": {"sites": {"Sb": {"isomer_shift_mm_per_s": 0.96, "quadrupole_coupling_mm_per_s": 8.27, "Vzz_1e21_V_per_m2": -18.9, "asymmetry": 0, "Vzz_axis": "along ⟨111⟩"}}}, "structure": {"cell": {"a": 9.888}, "sites": [["La", "12a", 0.375, 0, 0.25], ["Cu", "12b", 0.875, 0, 0.25], ["Sb", "16c", 0.0779, 0.0779, 0.0779]], "relaxed_in": "r²SCAN", "starting_structure": "a calculated one from the Materials Project"}, "ground_state": {"method": "r²SCAN", "program": "dft", "energy_above_hull_meV_per_atom": 0, "magnetic_order": "none"}, "notes_on_the_results": {"notes": ["By Löwdin's projections, Sb's valence shell holds 1.59 s and 3.82 p electrons, of which the p orbital along the axis of Vzz holds 1.36 electrons, and the two across it 1.23 each on average. These counts move charge from anions to cations, so they compare only between sites with like neighbours, and to about 0.03 electron. In our tests an imbalance of under 0.2 electron followed the gradient poorly. In a few test crystals an s electron was worth about −19 mm/s of shift, and a p electron +1.", "The remaining notes are on the crystal's structure and ground state.", "The ground state's band edges weren't searched for again with spin–orbit coupling, so its gap with that may be too wide.", "In r²SCAN, a gap as narrow as this crystal's is often half the real one, or less."]}, "run_times": {"this_property": ["r²SCAN single point with electric field gradients (20 atoms, 5×5×5 k-mesh): 33 s on 4 vCPUs (AMD EPYC).", "r²SCAN single point (20 atoms, 5×5×5 k-mesh): 56 s on 4 vCPUs (AMD EPYC).", "Together these used 5.9 vCPU-minutes."]}}